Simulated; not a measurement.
{"formula": "BiAlTeO6", "space_group": "P-31c", "property": "spin–orbit splittings at the band edges", "method": {"name": "r²SCAN with spin–orbit coupling", "program": "dft", "known_error": "In our tests on 11 semiconductors with no atom heavier than tellurium, r²SCAN's split-off energies were typically 5% under the measured ones (in Carrier and Wei, arXiv:cond-mat/0403409), while its gaps are usually too narrow, and its spin splittings have had only one test against measurement (Sakano et al., arXiv:1205.3005)."}, "notes": ["The bands, and so the gap, were made self-consistent with spin–orbit coupling, with no atom moved.", "The crystal has an inversion, which with time reversal keeps every level twofold, so no band's spins are split.", "Coordinates of k are in the reciprocal axes of the conventional cell.", "The remaining notes are on the crystal's structure and ground state.", "With spin–orbit coupling a gap in r²SCAN is usually too narrow, so it needn't be nearer the real one than the gap without."], "values": {"r²SCAN_gap_without_the_coupling_eV": 3.0, "r²SCAN_gap_with_the_coupling_eV": 2.58, "valence_top_at": "near k = (0.33, 0.33, 0.31)", "conduction_bottom_at": "Γ", "valence_spin_splitting_meV": 0, "valence_spin_splitting_coefficient_α_eV_Å": 0, "conduction_spin_splitting_meV": 0, "conduction_spin_splitting_coefficient_α_eV_Å": 0}, "structure": {"cell": {"a": 5.078, "c": 10.037}, "sites": [["Bi", "2b", 0, 0, 0], ["Al", "2c", "1/3", "2/3", 0.25], ["Te", "2d", "2/3", "1/3", 0.25], ["O", "12i", 0.0024, 0.3749, 0.1447]], "relaxed_in": "r²SCAN", "starting_structure": "a calculated one from the Alexandria database"}, "ground_state": {"method": "r²SCAN", "program": "dft", "energy_above_hull_meV_per_atom": 0, "magnetic_order": "none"}, "notes_on_the_results": {"notes": ["Without the coupling, neither edge is a threefold level that lies clear of the other bands, so no split-off energy is given.", "The remaining notes are on the crystal's structure and ground state.", "Without spin–orbit coupling, a wide gap in r²SCAN of an oxide of Bi is typically within about 10% of the measured edge of absorption."]}, "run_times": {"this_property": ["r²SCAN+SOC single point with band energies (18 atoms, 48 k-points, with a search for the band edges over many further k-points): 13 s on 16 vCPUs (AMD EPYC)."]}}